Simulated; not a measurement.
{"material": "amorphous Ti₀.₆Mg₀.₄O₁.₆ on GaN", "family": "amorphous insulators on GaN and silicon carbide", "design": {"channel": "GaN", "host": "Ti", "guest": "Mg", "share": 0.4, "nitrogen": 0}, "what": "one periodic stack of amorphous Ti₀.₆Mg₀.₄O₁.₆ and GaN(0001), with two interfaces", "formula": "Ga120Mg18Ti27H18N120O81", "method": "Quenched from the melt with the learned potential PET-MAD, and partly relaxed in r²SCAN with the channel's inner planes held. The barriers use this stack's line-up, HSE06 edges for the channel, and dielectric-dependent PBE0 edges for the vibrating glass. The channel is two mirrored halves, whose backs are capped with hydrogen and face each other across a gap.", "check_against_measurements": {"summary": "Barriers for holes were compared with 18 photoemission values from three groups, mostly of simple oxides on GaN. A change of insulator within one group's values was 0.63 eV off, against 1.03 eV for predicting no change, but among the metal oxides alone it was hardly better than predicting no change. Barriers for electrons failed the same check (1.6 eV off, no better than no change), and oxynitrides, the interface's own dipole and the other properties are unchecked.", "properties": {"barrier for holes": {"bar": "missed, with an error in a change of 0.63 eV, where 0.5 was allowed and predicting no change gives 1.03", "least_change_taken_as_resolved": "0.65 eV"}}, "failed": {"barrier for electrons": "an error in a change of 1.63 eV, against a bar of 0.50 and 1.60 for predicting no change"}}, "caveats": ["The hybrid's gaps of these glasses can miss those of real films by about 2 eV either way. Silica's is 9.9 eV against a measured 8.9 (Afanas'ev and Stesmans, 2000), and MgO's barriers on GaN are 2.3 eV for holes and 0.1 for electrons, against a measured 1.2 and 2.8 (Supardan and colleagues, 2019)."], "caution": "Some of these results are doubtful; see the notes after them.", "against_photoemission": "This very pair wasn't compared. In the check's TiO₂ on GaN, the insulator's conduction edge over the channel's valence edge is 0.53 eV above one group's measured value, and the barrier for holes is 0.34 eV above one group's measured value. This design may miss by another amount.", "quench_ps": 14.1, "barriers_ev": {"electrons": 0.977, "holes": 1.051}, "r2scan_gap_at_one_k_point_ev": 2.406, "largest_force_left_ev_angstrom": 0.045, "structure_from_learned_potential": {"lattice_angstrom": [[9.567, 5.524, 0.0], [-9.567, 5.524, 0.0], [0.0, 0.0, 45.825]], "sites_fractional": [["Ga", 0.9953, 0.5017, 0.6115], ["Ga", 0.1677, 0.8372, 0.6135], ["Ga", 0.0024, 0.0038, 0.6129], ["Ga", 0.1638, 0.3356, 0.6125], ["Ga", 0.327, 0.6679, 0.6121], ["Ga", 0.3342, 0.1716, 0.613], ["Ga", 0.4955, 0.5023, 0.6091], ["Ga", 0.665, 0.8304, 0.6121], ["Ga", 0.5033, 0.0049, 0.6148], ["Ga", 0.6661, 0.3401, 0.611], ["Ga", 0.836, 0.6733, 0.6102], ["Ga", 0.8333, 0.1684, 0.6136], ["N", 0.1618, 0.6692, 0.5981], ["N", 0.336, 0.0036, 0.5998], ["N", 0.1674, 0.1708, 0.5985], ["N", 0.3271, 0.5027, 0.5972], ["N", 0.4986, 0.8355, 0.5998], ["N", 0.498, 0.3346, 0.5971], ["N", 0.6665, 0.6669, 0.5971], ["N", 0.8326, 0.0005, 0.5995], ["N", 0.6678, 0.1712, 0.5993], ["N", 0.8323, 0.5041, 0.597], ["N", 0.0042, 0.84, 0.5978], ["N", 0.9971, 0.3349, 0.5986], ["Ga", 0.1658, 0.6672, 0.5556], ["Ga", 0.334, 0.0005, 0.5566], ["Ga", 0.167, 0.1672, 0.5559], ["Ga", 0.3317, 0.5001, 0.5552], ["Ga", 0.4996, 0.8338, 0.5563], ["Ga", 0.4995, 0.3328, 0.5551], ["Ga", 0.667, 0.6669, 0.5549], ["Ga", 0.8337, 0.0003, 0.5562], ["Ga", 0.6668, 0.1669, 0.5563], ["Ga", 0.8332, 0.5003, 0.555], ["Ga", 0.0015, 0.8347, 0.5555], ["Ga", 0.9997, 0.3335, 0.5559], ["N", 0.0, 0.5, 0.5416], ["N", 0.1667, 0.8333, 0.5416], ["N", 0.0, 0.0, 0.5416], ["N", 0.1667, 0.3333, 0.5416], ["N", 0.3333, 0.6667, 0.5416], ["N", 0.3333, 0.1667, 0.5416], ["N", 0.5, 0.5, 0.5416], ["N", 0.6667, 0.8333, 0.5416], ["N", 0.5, 0.0, 0.5416], ["N", 0.6667, 0.3333, 0.5416], ["N", 0.8333, 0.6667, 0.5416], ["N", 0.8333, 0.1667, 0.5416], ["Ga", 0.0, 0.5, 0.4989], ["Ga", 0.1667, 0.8333, 0.4989], ["Ga", 0.0, 0.0, 0.4989], ["Ga", 0.1667, 0.3333, 0.4989], ["Ga", 0.3333, 0.6667, 0.4989], ["Ga", 0.3333, 0.1667, 0.4989], ["Ga", 0.5, 0.5, 0.4989], ["Ga", 0.6667, 0.8333, 0.4989], ["Ga", 0.5, 0.0, 0.4989], ["Ga", 0.6667, 0.3333, 0.4989], ["Ga", 0.8333, 0.6667, 0.4989], ["Ga", 0.8333, 0.1667, 0.4989], ["N", 0.1667, 0.6667, 0.485], ["N", 0.3333, 1.0, 0.485], ["N", 0.1667, 0.1667, 0.485], ["N", 0.3333, 0.5, 0.485], ["N", 0.5, 0.8333, 0.485], ["N", 0.5, 0.3333, 0.485], ["N", 0.6667, 0.6667, 0.485], ["N", 0.8333, 1.0, 0.485], ["N", 0.6667, 0.1667, 0.485], ["N", 0.8333, 0.5, 0.485], ["N", 0.0, 0.8333, 0.485], ["N", 1.0, 0.3333, 0.485], ["Ga", 0.1667, 0.6667, 0.4422], ["Ga", 0.3333, 1.0, 0.4422], ["Ga", 0.1667, 0.1667, 0.4422], ["Ga", 0.3333, 0.5, 0.4422], ["Ga", 0.5, 0.8333, 0.4422], ["Ga", 0.5, 0.3333, 0.4422], ["Ga", 0.6667, 0.6667, 0.4422], ["Ga", 0.8333, 1.0, 0.4422], ["Ga", 0.6667, 0.1667, 0.4422], ["Ga", 0.8333, 0.5, 0.4422], ["Ga", 0.0, 0.8333, 0.4422], ["Ga", 1.0, 0.3333, 0.4422], ["N", 0.0, 0.5, 0.4283], ["N", 0.1667, 0.8333, 0.4283], ["N", 0.0, 0.0, 0.4283], ["N", 0.1667, 0.3333, 0.4283], ["N", 0.3333, 0.6667, 0.4283], ["N", 0.3333, 0.1667, 0.4283], ["N", 0.5, 0.5, 0.4283], ["N", 0.6667, 0.8333, 0.4283], ["N", 0.5, 0.0, 0.4283], ["N", 0.6667, 0.3333, 0.4283], ["N", 0.8333, 0.6667, 0.4283], ["N", 0.8333, 0.1667, 0.4283], ["Ga", 0.0, 0.5, 0.3856], ["Ga", 0.1667, 0.8333, 0.3856], ["Ga", 0.0, 0.0, 0.3856], ["Ga", 0.1667, 0.3333, 0.3856], ["Ga", 0.3333, 0.6667, 0.3856], ["Ga", 0.3333, 0.1667, 0.3856], ["Ga", 0.5, 0.5, 0.3856], ["Ga", 0.6667, 0.8333, 0.3856], ["Ga", 0.5, 0.0, 0.3856], ["Ga", 0.6667, 0.3333, 0.3856], ["Ga", 0.8333, 0.6667, 0.3856], ["Ga", 0.8333, 0.1667, 0.3856], ["N", 0.1667, 0.6667, 0.3716], ["N", 0.3333, 1.0, 0.3716], ["N", 0.1667, 0.1667, 0.3716], ["N", 0.3333, 0.5, 0.3716], ["N", 0.5, 0.8333, 0.3716], ["N", 0.5, 0.3333, 0.3716], ["N", 0.6667, 0.6667, 0.3716], ["N", 0.8333, 1.0, 0.3716], ["N", 0.6667, 0.1667, 0.3716], ["N", 0.8333, 0.5, 0.3716], ["N", 0.0, 0.8333, 0.3716], ["N", 1.0, 0.3333, 0.3716], ["H", 0.3333, 1.0, 0.3493], ["H", 0.1667, 0.1667, 0.3493], ["H", 0.3333, 0.5, 0.3493], ["H", 0.5, 0.8333, 0.3493], ["H", 0.6667, 0.6667, 0.3493], ["H", 0.6667, 0.1667, 0.3493], ["H", 0.8333, 0.5, 0.3493], ["H", 0.0, 0.8333, 0.3493], ["H", 1.0, 0.3333, 0.3493], ["Ga", 0.0049, 0.5019, 0.999], ["Ga", 0.1633, 0.8299, 0.9984], ["Ga", 0.0006, 0.0012, 0.9998], ["Ga", 0.1673, 0.3334, 0.0007], ["Ga", 0.3369, 0.6704, 0.0009], ["Ga", 0.3299, 0.1649, 0.0039], ["Ga", 0.5014, 0.5026, 0.0002], ["Ga", 0.6696, 0.8377, 0.0012], ["Ga", 0.5007, 0.0104, 0.9973], ["Ga", 0.6655, 0.3373, 0.0005], ["Ga", 0.831, 0.6689, 0.0021], ["Ga", 0.8375, 0.1721, 0.9978], ["N", 0.1695, 0.6684, 0.0139], ["N", 0.33, 0.9954, 0.0139], ["N", 0.1637, 0.1665, 0.0153], ["N", 0.334, 0.5024, 0.0137], ["N", 0.5017, 0.8418, 0.0128], ["N", 0.4982, 0.3354, 0.015], ["N", 0.665, 0.6697, 0.0155], ["N", 0.8351, 0.0037, 0.0137], ["N", 0.6691, 0.1713, 0.0129], ["N", 0.8367, 0.5017, 0.0132], ["N", 0.0011, 0.8347, 0.014], ["N", 0.0022, 0.3362, 0.0141], ["Ga", 0.1667, 0.6669, 0.0564], ["Ga", 0.333, 0.9981, 0.0565], ["Ga", 0.1655, 0.1665, 0.0574], ["Ga", 0.3333, 0.5001, 0.0566], ["Ga", 0.5003, 0.8352, 0.0561], ["Ga", 0.5004, 0.3343, 0.0572], ["Ga", 0.6662, 0.6671, 0.0573], ["Ga", 0.8341, 0.001, 0.0563], ["Ga", 0.6672, 0.1667, 0.0558], ["Ga", 0.8342, 0.4997, 0.0564], ["Ga", 0.0009, 0.8341, 0.0565], ["Ga", 0.9998, 0.3333, 0.0563], ["N", 0.0, 0.5, 0.0706], ["N", 0.1667, 0.8333, 0.0706], ["N", 0.0, 0.0, 0.0706], ["N", 0.1667, 0.3333, 0.0706], ["N", 0.3333, 0.6667, 0.0706], ["N", 0.3333, 0.1667, 0.0706], ["N", 0.5, 0.5, 0.0706], ["N", 0.6667, 0.8333, 0.0706], ["N", 0.5, 0.0, 0.0706], ["N", 0.6667, 0.3333, 0.0706], ["N", 0.8333, 0.6667, 0.0706], ["N", 0.8333, 0.1667, 0.0706], ["Ga", 0.0, 0.5, 0.1133], ["Ga", 0.1667, 0.8333, 0.1133], ["Ga", 0.0, 0.0, 0.1133], ["Ga", 0.1667, 0.3333, 0.1133], ["Ga", 0.3333, 0.6667, 0.1133], ["Ga", 0.3333, 0.1667, 0.1133], ["Ga", 0.5, 0.5, 0.1133], ["Ga", 0.6667, 0.8333, 0.1133], ["Ga", 0.5, 0.0, 0.1133], ["Ga", 0.6667, 0.3333, 0.1133], ["Ga", 0.8333, 0.6667, 0.1133], ["Ga", 0.8333, 0.1667, 0.1133], ["N", 0.1667, 0.6667, 0.1273], ["N", 0.3333, 1.0, 0.1273], ["N", 0.1667, 0.1667, 0.1273], ["N", 0.3333, 0.5, 0.1273], ["N", 0.5, 0.8333, 0.1273], ["N", 0.5, 0.3333, 0.1273], ["N", 0.6667, 0.6667, 0.1273], ["N", 0.8333, 1.0, 0.1273], ["N", 0.6667, 0.1667, 0.1273], ["N", 0.8333, 0.5, 0.1273], ["N", 0.0, 0.8333, 0.1273], ["N", 1.0, 0.3333, 0.1273], ["Ga", 0.1667, 0.6667, 0.17], ["Ga", 0.3333, 1.0, 0.17], ["Ga", 0.1667, 0.1667, 0.17], ["Ga", 0.3333, 0.5, 0.17], ["Ga", 0.5, 0.8333, 0.17], ["Ga", 0.5, 0.3333, 0.17], ["Ga", 0.6667, 0.6667, 0.17], ["Ga", 0.8333, 1.0, 0.17], ["Ga", 0.6667, 0.1667, 0.17], ["Ga", 0.8333, 0.5, 0.17], ["Ga", 0.0, 0.8333, 0.17], ["Ga", 1.0, 0.3333, 0.17], ["N", 0.0, 0.5, 0.184], ["N", 0.1667, 0.8333, 0.184], ["N", 0.0, 0.0, 0.184], ["N", 0.1667, 0.3333, 0.184], ["N", 0.3333, 0.6667, 0.184], ["N", 0.3333, 0.1667, 0.184], ["N", 0.5, 0.5, 0.184], ["N", 0.6667, 0.8333, 0.184], ["N", 0.5, 0.0, 0.184], ["N", 0.6667, 0.3333, 0.184], ["N", 0.8333, 0.6667, 0.184], ["N", 0.8333, 0.1667, 0.184], ["Ga", 0.0, 0.5, 0.2267], ["Ga", 0.1667, 0.8333, 0.2267], ["Ga", 0.0, 0.0, 0.2267], ["Ga", 0.1667, 0.3333, 0.2267], ["Ga", 0.3333, 0.6667, 0.2267], ["Ga", 0.3333, 0.1667, 0.2267], ["Ga", 0.5, 0.5, 0.2267], ["Ga", 0.6667, 0.8333, 0.2267], ["Ga", 0.5, 0.0, 0.2267], ["Ga", 0.6667, 0.3333, 0.2267], ["Ga", 0.8333, 0.6667, 0.2267], ["Ga", 0.8333, 0.1667, 0.2267], ["N", 0.1667, 0.6667, 0.2407], ["N", 0.3333, 1.0, 0.2407], ["N", 0.1667, 0.1667, 0.2407], ["N", 0.3333, 0.5, 0.2407], ["N", 0.5, 0.8333, 0.2407], ["N", 0.5, 0.3333, 0.2407], ["N", 0.6667, 0.6667, 0.2407], ["N", 0.8333, 1.0, 0.2407], ["N", 0.6667, 0.1667, 0.2407], ["N", 0.8333, 0.5, 0.2407], ["N", 0.0, 0.8333, 0.2407], ["N", 1.0, 0.3333, 0.2407], ["H", 0.3333, 1.0, 0.2629], ["H", 0.1667, 0.1667, 0.2629], ["H", 0.3333, 0.5, 0.2629], ["H", 0.5, 0.8333, 0.2629], ["H", 0.6667, 0.6667, 0.2629], ["H", 0.6667, 0.1667, 0.2629], ["H", 0.8333, 0.5, 0.2629], ["H", 0.0, 0.8333, 0.2629], ["H", 1.0, 0.3333, 0.2629], ["Mg", 0.8466, 0.0207, 0.9377], ["Mg", 0.7839, 0.6392, 0.818], ["O", 0.839, 0.1912, 0.8305], ["O", 0.5153, 0.2605, 0.7005], ["O", 0.279, 0.8101, 0.9096], ["O", 0.6512, 0.5552, 0.6884], ["O", 0.7601, 0.6763, 0.8604], ["O", 0.7921, 0.4552, 0.7095], ["O", 0.4447, 0.0924, 0.906], ["O", 0.2823, 0.8814, 0.8007], ["Ti", 0.2142, 0.485, 0.7866], ["Ti", 0.4735, 0.2087, 0.9401], ["O", 0.5406, 0.9518, 0.8106], ["Ti", 0.7026, 0.5334, 0.9354], ["O", 0.7614, 0.7915, 0.7967], ["O", 0.4709, 0.6449, 0.702], ["Ti", 0.191, 0.6625, 0.939], ["O", 0.3548, 0.6847, 0.9582], ["O", 0.6683, 0.3887, 0.6505], ["O", 0.4985, 0.0546, 0.9578], ["O", 0.9997, 0.7733, 0.8125], ["Mg", 0.4048, 0.0541, 0.8254], ["O", 0.569, 0.1169, 0.8533], ["O", 0.1175, 0.9679, 0.9086], ["O", 0.6417, 0.3006, 0.7582], ["O", 0.3472, 0.1893, 0.6536], ["O", 0.3327, 0.3484, 0.6946], ["Ti", 0.6618, 0.2684, 0.7207], ["O", 0.0352, 0.4053, 0.8028], ["O", 0.1758, 0.3156, 0.9605], ["O", 0.1639, 0.5299, 0.9091], ["Mg", 0.2209, 0.1824, 0.779], ["O", 0.0045, 0.6842, 0.6928], ["O", 0.2757, 0.7549, 0.7088], ["O", 0.3713, 0.5245, 0.8654], ["O", 0.8577, 0.8091, 0.7014], ["O", 0.3863, 0.3288, 0.7568], ["Mg", 0.9796, 0.8134, 0.9378], ["O", 0.1756, 0.0189, 0.6965], ["O", 0.0092, 0.9985, 0.9591], ["Ti", 0.2063, 0.5459, 0.8683], ["Ti", 0.0141, 0.858, 0.679], ["O", 0.5387, 0.7918, 0.9085], ["O", 0.1336, 0.7831, 0.9584], ["O", 0.0885, 0.3774, 0.8557], ["O", 0.8347, 0.1624, 0.6541], ["Ti", 0.1715, 0.1744, 0.9385], ["O", 0.2261, 0.4567, 0.7497], ["O", 0.4083, 0.6043, 0.8022], ["Mg", 0.0278, 0.3371, 0.9365], ["O", 0.2394, 0.3388, 0.8113], ["O", 0.2833, 0.6443, 0.6516], ["O", 0.8713, 0.6942, 0.6501], ["Ti", 0.6741, 0.0586, 0.6829], ["O", 0.0486, 0.5058, 0.9594], ["O", 0.0044, 0.6826, 0.7515], ["Ti", 0.2657, 0.9569, 0.8947], ["O", 0.6018, 0.6048, 0.9112], ["Ti", 0.1084, 0.8146, 0.7791], ["Mg", 0.1537, 0.7672, 0.8367], ["Mg", 0.4083, 0.4785, 0.7304], ["O", 0.8066, 0.2301, 0.7032], ["O", 0.4531, 0.3461, 0.8529], ["Mg", 0.3152, 0.5058, 0.6729], ["O", 0.8367, 0.8891, 0.9049], ["O", 0.628, 0.6055, 0.7483], ["O", 0.5212, 0.5362, 0.9606], ["Mg", 0.9602, 0.9435, 0.8039], ["Ti", 0.5949, 0.6869, 0.7792], ["O", 0.6658, 0.9101, 0.7013], ["Ti", 0.0283, 0.2179, 0.8225], ["Ti", 0.1799, 0.1764, 0.6796], ["O", 0.0374, 0.1743, 0.9142], ["O", 0.1425, 0.3214, 0.6532], ["O", 0.8128, 0.6715, 0.9626], ["O", 0.0337, 0.0057, 0.6529], ["O", 0.3355, 0.2576, 0.9173], ["Ti", 0.5121, 0.3891, 0.673], ["Mg", 0.3901, 0.0609, 0.6816], ["O", 0.2194, 0.6582, 0.7772], ["Ti", 0.6576, 0.7395, 0.6872], ["Mg", 0.4768, 0.8196, 0.723], ["Ti", 0.8363, 0.532, 0.6713], ["O", 0.822, 0.48, 0.8214], ["O", 0.6038, 0.3561, 0.9092], ["Mg", 0.4577, 0.4142, 0.8921], ["O", 0.0418, 0.5879, 0.8572], ["O", 0.1798, 0.8349, 0.6544], ["Mg", 0.8258, 0.6401, 0.7295], ["O", 0.8096, 0.3644, 0.8722], ["O", 0.4552, 0.4844, 0.648], ["Ti", 0.5281, 0.6936, 0.9409], ["O", 0.0105, 0.0658, 0.8425], ["O", 0.1014, 0.4829, 0.6968], ["O", 0.5263, 0.0241, 0.6553], ["O", 0.8617, 0.6138, 0.9146], ["Ti", 0.3819, 0.7754, 0.8009], ["O", 0.3177, 0.1537, 0.9638], ["O", 0.115, 0.9755, 0.7729], ["O", 0.5738, 0.5084, 0.8042], ["Ti", 0.6681, 0.0337, 0.8389], ["Ti", 0.9861, 0.3003, 0.6823], ["Ti", 0.6929, 0.7707, 0.8826], ["Mg", 0.8557, 0.5655, 0.874], ["Ti", 0.4095, 0.4478, 0.8318], ["O", 0.0439, 0.194, 0.7001], ["Ti", 0.1687, 0.6783, 0.6771], ["O", 0.4084, 0.1976, 0.8004], ["O", 0.9628, 0.4919, 0.6522], ["O", 0.2953, 0.6995, 0.8376], ["Ti", 0.5235, 0.344, 0.7793], ["Ti", 0.9218, 0.4129, 0.8354], ["O", 0.0174, 0.1393, 0.7887], ["Mg", 0.5145, 0.9566, 0.9215], ["O", 0.6951, 0.1156, 0.9057], ["O", 0.8662, 0.1826, 0.9589], ["O", 0.6789, 0.8926, 0.8566], ["O", 0.2541, 0.9501, 0.8563], ["Mg", 0.0073, 0.0335, 0.8838], ["O", 0.6343, 0.3568, 0.961], ["O", 0.6661, 0.8464, 0.9599], ["O", 0.5112, 0.7881, 0.7646], ["Mg", 0.1287, 0.5977, 0.7368], ["O", 0.6603, 0.7931, 0.6512], ["O", 0.5485, 0.0589, 0.7109], ["Ti", 0.6489, 0.2253, 0.8872]]}, "structure_after_r2scan": {"lattice_angstrom": [[9.567, 5.524, 0.0], [-9.567, 5.524, 0.0], [0.0, 0.0, 45.825]], "sites_fractional": [["Ga", 0.9945, 0.4982, 0.6115], ["Ga", 0.1666, 0.8329, 0.6136], ["Ga", 0.0017, 0.0002, 0.6129], ["Ga", 0.1626, 0.3319, 0.6126], ["Ga", 0.3258, 0.664, 0.6125], ["Ga", 0.3334, 0.1678, 0.6128], ["Ga", 0.4941, 0.4988, 0.6093], ["Ga", 0.6641, 0.8269, 0.6125], ["Ga", 0.5028, 0.0015, 0.6147], ["Ga", 0.6651, 0.3366, 0.6107], ["Ga", 0.8356, 0.6702, 0.6103], ["Ga", 0.832, 0.1646, 0.6136], ["N", 0.1613, 0.6659, 0.5982], ["N", 0.335, 0.9999, 0.5999], ["N", 0.1667, 0.1677, 0.5986], ["N", 0.326, 0.4996, 0.5974], ["N", 0.4976, 0.8318, 0.5999], ["N", 0.4971, 0.3317, 0.5971], ["N", 0.6655, 0.6637, 0.5973], ["N", 0.8318, 0.997, 0.5995], ["N", 0.6672, 0.1681, 0.5992], ["N", 0.8317, 0.5013, 0.597], ["N", 0.0038, 0.8369, 0.5978], ["N", 0.996, 0.3316, 0.5987], ["Ga", 0.1658, 0.6669, 0.5558], ["Ga", 0.3337, 0.9999, 0.5566], ["Ga", 0.167, 0.167, 0.556], ["Ga", 0.3314, 0.4999, 0.5553], ["Ga", 0.4995, 0.8333, 0.5565], ["Ga", 0.4994, 0.3325, 0.5551], ["Ga", 0.6668, 0.6665, 0.5551], ["Ga", 0.8335, 0.9997, 0.5563], ["Ga", 0.6668, 0.1665, 0.5562], ["Ga", 0.8333, 0.5002, 0.555], ["Ga", 0.0014, 0.8344, 0.5556], ["Ga", 0.9995, 0.333, 0.556], ["N", 0.0, 0.5, 0.5416], ["N", 0.1667, 0.8333, 0.5416], ["N", 0.0, 0.0, 0.5416], ["N", 0.1667, 0.3333, 0.5416], ["N", 0.3333, 0.6667, 0.5416], ["N", 0.3333, 0.1667, 0.5416], ["N", 0.5, 0.5, 0.5416], ["N", 0.6667, 0.8333, 0.5416], ["N", 0.5, 0.0, 0.5416], ["N", 0.6667, 0.3333, 0.5416], ["N", 0.8333, 0.6667, 0.5416], ["N", 0.8333, 0.1667, 0.5416], ["Ga", 0.0, 0.5, 0.4989], ["Ga", 0.1667, 0.8333, 0.4989], ["Ga", 0.0, 0.0, 0.4989], ["Ga", 0.1667, 0.3333, 0.4989], ["Ga", 0.3333, 0.6667, 0.4989], ["Ga", 0.3333, 0.1667, 0.4989], ["Ga", 0.5, 0.5, 0.4989], ["Ga", 0.6667, 0.8333, 0.4989], ["Ga", 0.5, 0.0, 0.4989], ["Ga", 0.6667, 0.3333, 0.4989], ["Ga", 0.8333, 0.6667, 0.4989], ["Ga", 0.8333, 0.1667, 0.4989], ["N", 0.1667, 0.6667, 0.485], ["N", 0.3333, 1.0, 0.485], ["N", 0.1667, 0.1667, 0.485], ["N", 0.3333, 0.5, 0.485], ["N", 0.5, 0.8333, 0.485], ["N", 0.5, 0.3333, 0.485], ["N", 0.6667, 0.6667, 0.485], ["N", 0.8333, 1.0, 0.485], ["N", 0.6667, 0.1667, 0.485], ["N", 0.8333, 0.5, 0.485], ["N", 0.0, 0.8333, 0.485], ["N", 1.0, 0.3333, 0.485], ["Ga", 0.1667, 0.6667, 0.4422], ["Ga", 0.3333, 1.0, 0.4422], ["Ga", 0.1667, 0.1667, 0.4422], ["Ga", 0.3333, 0.5, 0.4422], ["Ga", 0.5, 0.8333, 0.4422], ["Ga", 0.5, 0.3333, 0.4422], ["Ga", 0.6667, 0.6667, 0.4422], ["Ga", 0.8333, 1.0, 0.4422], ["Ga", 0.6667, 0.1667, 0.4422], ["Ga", 0.8333, 0.5, 0.4422], ["Ga", 0.0, 0.8333, 0.4422], ["Ga", 1.0, 0.3333, 0.4422], ["N", 0.0, 0.5, 0.4283], ["N", 0.1667, 0.8333, 0.4283], ["N", 0.0, 0.0, 0.4283], ["N", 0.1667, 0.3333, 0.4283], ["N", 0.3333, 0.6667, 0.4283], ["N", 0.3333, 0.1667, 0.4283], ["N", 0.5, 0.5, 0.4283], ["N", 0.6667, 0.8333, 0.4283], ["N", 0.5, 0.0, 0.4283], ["N", 0.6667, 0.3333, 0.4283], ["N", 0.8333, 0.6667, 0.4283], ["N", 0.8333, 0.1667, 0.4283], ["Ga", 0.0, 0.5, 0.3856], ["Ga", 0.1667, 0.8333, 0.3856], ["Ga", 0.0, 0.0, 0.3856], ["Ga", 0.1667, 0.3333, 0.3856], ["Ga", 0.3333, 0.6667, 0.3856], ["Ga", 0.3333, 0.1667, 0.3856], ["Ga", 0.5, 0.5, 0.3856], ["Ga", 0.6667, 0.8333, 0.3856], ["Ga", 0.5, 0.0, 0.3856], ["Ga", 0.6667, 0.3333, 0.3856], ["Ga", 0.8333, 0.6667, 0.3856], ["Ga", 0.8333, 0.1667, 0.3856], ["N", 0.1667, 0.6667, 0.3716], ["N", 0.3333, 1.0, 0.3716], ["N", 0.1667, 0.1667, 0.3716], ["N", 0.3333, 0.5, 0.3716], ["N", 0.5, 0.8333, 0.3716], ["N", 0.5, 0.3333, 0.3716], ["N", 0.6667, 0.6667, 0.3716], ["N", 0.8333, 1.0, 0.3716], ["N", 0.6667, 0.1667, 0.3716], ["N", 0.8333, 0.5, 0.3716], ["N", 0.0, 0.8333, 0.3716], ["N", 1.0, 0.3333, 0.3716], ["H", 0.3333, 1.0, 0.3493], ["H", 0.1667, 0.1667, 0.3493], ["H", 0.3333, 0.5, 0.3493], ["H", 0.5, 0.8333, 0.3493], ["H", 0.6667, 0.6667, 0.3493], ["H", 0.6667, 0.1667, 0.3493], ["H", 0.8333, 0.5, 0.3493], ["H", 0.0, 0.8333, 0.3493], ["H", 1.0, 0.3333, 0.3493], ["Ga", 0.0066, 0.5, 0.9992], ["Ga", 0.1645, 0.8279, 0.9983], ["Ga", 0.0035, 0.0001, 0.9993], ["Ga", 0.1691, 0.3318, 0.0004], ["Ga", 0.3381, 0.6696, 0.0009], ["Ga", 0.3318, 0.1639, 0.0039], ["Ga", 0.5016, 0.5012, 0.0007], ["Ga", 0.6708, 0.8371, 0.0005], ["Ga", 0.5016, 0.0082, 0.9976], ["Ga", 0.6666, 0.3357, 0.0004], ["Ga", 0.8317, 0.6672, 0.0014], ["Ga", 0.8395, 0.1706, 0.9974], ["N", 0.1707, 0.667, 0.014], ["N", 0.331, 0.994, 0.0139], ["N", 0.1658, 0.1657, 0.0153], ["N", 0.3343, 0.5014, 0.0139], ["N", 0.5033, 0.8402, 0.0128], ["N", 0.5, 0.3346, 0.0151], ["N", 0.6667, 0.6692, 0.0151], ["N", 0.8372, 0.0023, 0.0132], ["N", 0.6707, 0.1699, 0.0128], ["N", 0.8379, 0.5005, 0.013], ["N", 0.0018, 0.8325, 0.0137], ["N", 0.0039, 0.3344, 0.014], ["Ga", 0.167, 0.6668, 0.0564], ["Ga", 0.333, 0.9977, 0.0565], ["Ga", 0.1657, 0.1664, 0.0572], ["Ga", 0.3331, 0.4999, 0.0566], ["Ga", 0.5006, 0.8351, 0.0561], ["Ga", 0.5005, 0.3341, 0.0572], ["Ga", 0.6667, 0.6673, 0.0571], ["Ga", 0.8343, 0.0009, 0.056], ["Ga", 0.6675, 0.1667, 0.0557], ["Ga", 0.8344, 0.4999, 0.0562], ["Ga", 0.0009, 0.8338, 0.0563], ["Ga", 0.0001, 0.3332, 0.0562], ["N", 0.0, 0.5, 0.0706], ["N", 0.1667, 0.8333, 0.0706], ["N", 0.0, 0.0, 0.0706], ["N", 0.1667, 0.3333, 0.0706], ["N", 0.3333, 0.6667, 0.0706], ["N", 0.3333, 0.1667, 0.0706], ["N", 0.5, 0.5, 0.0706], ["N", 0.6667, 0.8333, 0.0706], ["N", 0.5, 0.0, 0.0706], ["N", 0.6667, 0.3333, 0.0706], ["N", 0.8333, 0.6667, 0.0706], ["N", 0.8333, 0.1667, 0.0706], ["Ga", 0.0, 0.5, 0.1133], ["Ga", 0.1667, 0.8333, 0.1133], ["Ga", 0.0, 0.0, 0.1133], ["Ga", 0.1667, 0.3333, 0.1133], ["Ga", 0.3333, 0.6667, 0.1133], ["Ga", 0.3333, 0.1667, 0.1133], ["Ga", 0.5, 0.5, 0.1133], ["Ga", 0.6667, 0.8333, 0.1133], ["Ga", 0.5, 0.0, 0.1133], ["Ga", 0.6667, 0.3333, 0.1133], ["Ga", 0.8333, 0.6667, 0.1133], ["Ga", 0.8333, 0.1667, 0.1133], ["N", 0.1667, 0.6667, 0.1273], ["N", 0.3333, 1.0, 0.1273], ["N", 0.1667, 0.1667, 0.1273], ["N", 0.3333, 0.5, 0.1273], ["N", 0.5, 0.8333, 0.1273], ["N", 0.5, 0.3333, 0.1273], ["N", 0.6667, 0.6667, 0.1273], ["N", 0.8333, 1.0, 0.1273], ["N", 0.6667, 0.1667, 0.1273], ["N", 0.8333, 0.5, 0.1273], ["N", 0.0, 0.8333, 0.1273], ["N", 1.0, 0.3333, 0.1273], ["Ga", 0.1667, 0.6667, 0.17], ["Ga", 0.3333, 1.0, 0.17], ["Ga", 0.1667, 0.1667, 0.17], ["Ga", 0.3333, 0.5, 0.17], ["Ga", 0.5, 0.8333, 0.17], ["Ga", 0.5, 0.3333, 0.17], ["Ga", 0.6667, 0.6667, 0.17], ["Ga", 0.8333, 1.0, 0.17], ["Ga", 0.6667, 0.1667, 0.17], ["Ga", 0.8333, 0.5, 0.17], ["Ga", 0.0, 0.8333, 0.17], ["Ga", 1.0, 0.3333, 0.17], ["N", 0.0, 0.5, 0.184], ["N", 0.1667, 0.8333, 0.184], ["N", 0.0, 0.0, 0.184], ["N", 0.1667, 0.3333, 0.184], ["N", 0.3333, 0.6667, 0.184], ["N", 0.3333, 0.1667, 0.184], ["N", 0.5, 0.5, 0.184], ["N", 0.6667, 0.8333, 0.184], ["N", 0.5, 0.0, 0.184], ["N", 0.6667, 0.3333, 0.184], ["N", 0.8333, 0.6667, 0.184], ["N", 0.8333, 0.1667, 0.184], ["Ga", 0.0, 0.5, 0.2267], ["Ga", 0.1667, 0.8333, 0.2267], ["Ga", 0.0, 0.0, 0.2267], ["Ga", 0.1667, 0.3333, 0.2267], ["Ga", 0.3333, 0.6667, 0.2267], ["Ga", 0.3333, 0.1667, 0.2267], ["Ga", 0.5, 0.5, 0.2267], ["Ga", 0.6667, 0.8333, 0.2267], ["Ga", 0.5, 0.0, 0.2267], ["Ga", 0.6667, 0.3333, 0.2267], ["Ga", 0.8333, 0.6667, 0.2267], ["Ga", 0.8333, 0.1667, 0.2267], ["N", 0.1667, 0.6667, 0.2407], ["N", 0.3333, 1.0, 0.2407], ["N", 0.1667, 0.1667, 0.2407], ["N", 0.3333, 0.5, 0.2407], ["N", 0.5, 0.8333, 0.2407], ["N", 0.5, 0.3333, 0.2407], ["N", 0.6667, 0.6667, 0.2407], ["N", 0.8333, 1.0, 0.2407], ["N", 0.6667, 0.1667, 0.2407], ["N", 0.8333, 0.5, 0.2407], ["N", 0.0, 0.8333, 0.2407], ["N", 1.0, 0.3333, 0.2407], ["H", 0.3333, 1.0, 0.2629], ["H", 0.1667, 0.1667, 0.2629], ["H", 0.3333, 0.5, 0.2629], ["H", 0.5, 0.8333, 0.2629], ["H", 0.6667, 0.6667, 0.2629], ["H", 0.6667, 0.1667, 0.2629], ["H", 0.8333, 0.5, 0.2629], ["H", 0.0, 0.8333, 0.2629], ["H", 1.0, 0.3333, 0.2629], ["Mg", 0.8246, 0.0287, 0.9317], ["Mg", 0.7827, 0.6224, 0.8188], ["O", 0.8432, 0.176, 0.8303], ["O", 0.5144, 0.254, 0.7004], ["O", 0.2834, 0.8045, 0.9097], ["O", 0.6491, 0.5463, 0.6872], ["O", 0.7533, 0.6581, 0.8608], ["O", 0.7904, 0.4464, 0.7089], ["O", 0.4501, 0.0822, 0.9059], ["O", 0.28, 0.8622, 0.8005], ["Ti", 0.2154, 0.4673, 0.7866], ["Ti", 0.4749, 0.1998, 0.9402], ["O", 0.5371, 0.9423, 0.8103], ["Ti", 0.7111, 0.5249, 0.9343], ["O", 0.762, 0.7741, 0.7967], ["O", 0.4683, 0.6328, 0.7024], ["Ti", 0.1918, 0.6561, 0.939], ["O", 0.3564, 0.6833, 0.9582], ["O", 0.6662, 0.3798, 0.6502], ["O", 0.4983, 0.0476, 0.9579], ["O", 0.9989, 0.7558, 0.8132], ["Mg", 0.4116, 0.0359, 0.8249], ["O", 0.5781, 0.103, 0.8546], ["O", 0.1173, 0.9548, 0.9074], ["O", 0.6442, 0.2907, 0.7581], ["O", 0.3463, 0.1813, 0.6534], ["O", 0.3302, 0.3383, 0.6944], ["Ti", 0.661, 0.2592, 0.7203], ["O", 0.0374, 0.3925, 0.8033], ["O", 0.1778, 0.3097, 0.9603], ["O", 0.1681, 0.5225, 0.9093], ["Mg", 0.2219, 0.1628, 0.7791], ["O", 0.0002, 0.6762, 0.6933], ["O", 0.2711, 0.7391, 0.7094], ["O", 0.375, 0.5098, 0.8654], ["O", 0.8546, 0.7992, 0.7014], ["O", 0.3853, 0.3138, 0.7569], ["Mg", 0.9843, 0.811, 0.9379], ["O", 0.1744, 0.0098, 0.6962], ["O", 0.0252, 0.9963, 0.9593], ["Ti", 0.2097, 0.5328, 0.8685], ["Ti", 0.011, 0.8481, 0.6787], ["O", 0.5344, 0.7729, 0.9074], ["O", 0.136, 0.7778, 0.9583], ["O", 0.0922, 0.3627, 0.856], ["O", 0.8321, 0.1545, 0.6541], ["Ti", 0.1709, 0.1662, 0.9387], ["O", 0.2246, 0.4416, 0.7493], ["O", 0.4092, 0.5871, 0.8019], ["Mg", 0.0338, 0.3343, 0.9366], ["O", 0.241, 0.3225, 0.8113], ["O", 0.2794, 0.6357, 0.6519], ["O", 0.87, 0.6888, 0.6501], ["Ti", 0.6702, 0.0481, 0.683], ["O", 0.0524, 0.5015, 0.9598], ["O", 0.0045, 0.6631, 0.7523], ["Ti", 0.27, 0.9505, 0.8943], ["O", 0.6059, 0.592, 0.9116], ["Ti", 0.1064, 0.7966, 0.7797], ["Mg", 0.1567, 0.7519, 0.8373], ["Mg", 0.4071, 0.4632, 0.7303], ["O", 0.8029, 0.2188, 0.7032], ["O", 0.4555, 0.3308, 0.8524], ["Mg", 0.3114, 0.4964, 0.6732], ["O", 0.8333, 0.8813, 0.9042], ["O", 0.6296, 0.5943, 0.7475], ["O", 0.5139, 0.5285, 0.9611], ["Mg", 0.9595, 0.9267, 0.8039], ["Ti", 0.596, 0.6701, 0.7789], ["O", 0.6614, 0.8994, 0.7019], ["Ti", 0.0306, 0.2017, 0.8225], ["Ti", 0.1768, 0.1649, 0.6794], ["O", 0.0367, 0.166, 0.9139], ["O", 0.1387, 0.3137, 0.6532], ["O", 0.8152, 0.6661, 0.9616], ["O", 0.0331, 0.9995, 0.6528], ["O", 0.3372, 0.2435, 0.9166], ["Ti", 0.5078, 0.3793, 0.6725], ["Mg", 0.3914, 0.056, 0.6818], ["O", 0.2223, 0.6408, 0.7772], ["Ti", 0.6559, 0.7304, 0.6875], ["Mg", 0.4731, 0.8033, 0.7233], ["Ti", 0.8316, 0.5236, 0.671], ["O", 0.8215, 0.4655, 0.8265], ["O", 0.6124, 0.3443, 0.9082], ["Mg", 0.463, 0.4003, 0.8917], ["O", 0.0476, 0.5721, 0.8579], ["O", 0.1737, 0.8239, 0.6545], ["Mg", 0.8329, 0.6314, 0.7294], ["O", 0.8209, 0.3409, 0.8749], ["O", 0.4492, 0.4745, 0.6478], ["Ti", 0.5285, 0.683, 0.9411], ["O", 0.0126, 0.0497, 0.8424], ["O", 0.0974, 0.4712, 0.6967], ["O", 0.5245, 0.0171, 0.6551], ["O", 0.8686, 0.6011, 0.9138], ["Ti", 0.3829, 0.7584, 0.8005], ["O", 0.3226, 0.1518, 0.964], ["O", 0.1121, 0.9566, 0.7729], ["O", 0.5754, 0.4919, 0.8035], ["Ti", 0.6703, 0.0188, 0.8379], ["Ti", 0.9834, 0.2878, 0.6821], ["Ti", 0.6894, 0.7566, 0.8826], ["Mg", 0.8486, 0.5402, 0.8733], ["Ti", 0.4113, 0.4331, 0.832], ["O", 0.0397, 0.1807, 0.6999], ["Ti", 0.1632, 0.6669, 0.6775], ["O", 0.4067, 0.1766, 0.7998], ["O", 0.962, 0.4886, 0.652], ["O", 0.2985, 0.6841, 0.8375], ["Ti", 0.5213, 0.3259, 0.7793], ["Ti", 0.9278, 0.3962, 0.8368], ["O", 0.0195, 0.1237, 0.7886], ["Mg", 0.5029, 0.9348, 0.922], ["O", 0.6957, 0.0871, 0.9081], ["O", 0.8703, 0.1824, 0.9587], ["O", 0.6769, 0.8768, 0.8554], ["O", 0.2623, 0.9372, 0.856], ["Mg", 0.0085, 0.0223, 0.8841], ["O", 0.635, 0.3501, 0.9607], ["O", 0.6622, 0.8415, 0.9593], ["O", 0.5111, 0.7724, 0.765], ["Mg", 0.1301, 0.5789, 0.7371], ["O", 0.6581, 0.7862, 0.6515], ["O", 0.5451, 0.0506, 0.7107], ["Ti", 0.6571, 0.2057, 0.8891]]}, "definitions": "The barrier for holes is the channel's valence edge less the insulator's, and that for electrons is the insulator's conduction edge less the channel's. By our own rule, the glass's valence edge passes over one filled level for every 20 anions, which in oxides usually puts it 0.2 to 0.7 eV under the highest, and with nitrogen can put it further. Its conduction edge passes over up to as many empty levels that are spread over fewer than ten atoms.", "notes_on_the_results": {"known_limit": "Against 12 measured cases on GaN and SiC, ten of this method's conduction edges were within about 0.8 eV, as often high as low. MgO's was about 3 eV too low, and that of an oxide of Al and Ti 1.5 eV too high. So a change in the barrier for electrons between insulators was no better than predicting none. "}, "run_times": ["r²SCAN and HSE06 on the channel's crystal (4 atoms): 11 s on 16 vCPUs (Intel Xeon).", "melt, quench and vibrations of the glass with PET-MAD, 6 runs (112 atoms): 1,407 to 3,600 s each on 4 vCPUs (AMD EPYC, Intel Xeon).", "r²SCAN relaxation of the glass in the DFT code, 6 runs (112 atoms): 219 to 742 s each on 16 vCPUs (AMD EPYC, Intel Xeon).", "levels of the glass in the DFT code, once with HSE06 and twice with dielectric-dependent PBE0, 6 runs (112 atoms): 302 to 437 s each on 16 vCPUs (AMD EPYC).", "melt and quench of the insulator on the channel with PET-MAD, 10 runs (294 atoms): 836 to 1,898 s each on 16 vCPUs (AMD EPYC, Intel Xeon).", "r²SCAN relaxation of the stack in the DFT code, 10 runs (384 atoms): 339 to 1,080 s each on 16 vCPUs (AMD EPYC, Intel Xeon)."]}